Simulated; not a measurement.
{"formula": "HgTe", "space_group": "P6_3mc", "property": "electric field gradients and quadrupole couplings", "method": {"name": "r²SCAN+rVV10", "program": "dft", "known_error": "These runs use's own PAW data, which differ from the ground state's."}, "notes": ["The gradients are for atoms at rest. Vzz is the tensor's principal value of largest size. A coupling is the size of eQVzz/h, for the isotope's tabulated quadrupole moment Q (Stone, IAEA, INDC(NDS)-0833, 2021).", "Spin–orbit coupling is left out, which can move the gradients at and beside Hg and Te. In our tests it moved some heavy elements' by next to nothing, and Bi's in Bi₂Se₃ by over half.", "We haven't compared a gradient at Hg with measurement, so the known error doesn't cover it."], "caution": "Some of these results are doubtful; see the notes after them.", "values": {"sites": {"Hg": {"Vzz_1e21_V_per_m2": 0.28, "asymmetry": 0.0, "Vzz_axis": "along c (towards a neighbouring Te)", "isotope": "201Hg", "quadrupole_coupling_size_MHz": 2.62, "highest_NQR_line_MHz": 1.31}, "Te": {"Vzz_1e21_V_per_m2": 1.06, "asymmetry": 0.0}}}, "structure": {"cell": {"a": 4.606, "c": 7.571}, "sites": [["Hg", "2b", "1/3", "2/3", 0], ["Te", "2b", "1/3", "2/3", 0.3741]], "relaxed_in": "r²SCAN+rVV10", "starting_structure": "a calculated one from the Alexandria database"}, "ground_state": {"method": "r²SCAN+rVV10", "program": "dft", "energy_above_hull_meV_per_atom": 8, "magnetic_order": "none"}, "notes_on_the_results": {"notes": ["At Te, a coarser mesh of k-points may change the gradient by up to a quarter, or by 0.04 × 10²¹ V/m² where it is small.", "The remaining notes are on the crystal's structure and ground state.", "The crystal lies 8 meV per atom above another structure of this formula, a measured one (COD 1537778) in space group F-43m.", "The ground state's bands, in r²SCAN+rVV10, touch or overlap only slightly, and that functional can close a real gap."]}, "run_times": {"this_property": ["r²SCAN+rVV10 single point with electric field gradients (4 atoms, 8,640 k-points): 96 s on 4 vCPUs (Intel Xeon).", "r²SCAN+rVV10 single point with electric field gradients on a coarser k-mesh as a check (4 atoms, 3,564 k-points): 80 s on 4 vCPUs (Intel Xeon).", "Together these used 12 vCPU-minutes."]}}